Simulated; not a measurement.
{"formula": "ZrZn2Ga", "space_group": "P4/mmm", "property": "relaxed structure and formation energy", "method": {"name": "r²SCAN", "program": "dft", "known_error": "On alloys and other crystals with few anions or none in our tests, it missed measured formation enthalpies by 0.05 eV per atom and volumes by 1.5% on average. Its competing phases and elements may have used one too. Put on one zero, their energies agreed within 0.13 meV per atom in nine of ten, but about one magnetic run in fifty ended in another state."}, "notes": ["A learned potential took the relaxation's first steps, and DFT finished it. No distortion of lower symmetry was looked for, except any that an order of spins or orbitals brings, so the crystal may be unstable against one.", "The hull is built from a list of measured and predicted phases of these elements, in the same method. Most of those were relaxed by a learned potential and then loosely by DFT, which in a few left the potential's cell as it was.", "In our tests the cohesive energies of 22 transition metals missed by 0.4 eV per atom on average, and a compound carries its elements' errors in proportion.", "The states at the Fermi level are averaged over about 0.1 eV.", "The formation energy is relative to ω-Zr (lower in r²SCAN than its usual form), hcp Zn and α-Ga.", "Our list of phases has no other structure of this formula, so none was compared."], "values": {"formation_energy_eV_per_atom": -0.467, "energy_above_hull_meV_per_atom": 0, "cohesive_energy_eV_per_atom": 3.34, "band_gap_eV": 0.0, "states_at_fermi_level_per_eV_per_atom": 0.29, "unenhanced_sommerfeld_coefficient_mJ_per_K2_per_mol_of_atoms": 0.68, "density_g_per_cm3": 7.39, "volume_Å3_per_atom": 16.39, "magnetic_order": "none", "dimensions_of_bonding": 3, "is_polar": false, "nearest_neighbours_Å": {"Zn–Zn": 2.82, "Zr–Ga": 2.82}, "neighbours": {"Zr": "4 Ga at 2.82 Å and 8 Zn at 2.87 Å [cuboctahedron]", "Zn": "4 Zn at 2.82 Å, 4 Zr at 2.87 Å and 4 Ga at 2.87 Å [cuboctahedron]", "Ga": "4 Zr at 2.82 Å and 8 Zn at 2.87 Å [cuboctahedron]"}, "shortest_distances_of_other_pairs_Å": {"Zr–Zr": 3.99, "Ga–Ga": 3.99}, "lowest_mixture_of_other_formulas": [{"formula": "Zr2Zn3Ga3", "space_group": "Pmmm", "share_of_atoms": 0.455, "formation_energy_eV_per_atom": -0.514, "structure_is_from": "the Materials Project"}, {"formula": "Zr6Zn23Ga", "space_group": "Fm-3m", "share_of_atoms": 0.341, "formation_energy_eV_per_atom": -0.315, "structure_is_by_analogy": true}, {"formula": "ZrZnGa", "space_group": "Pnma", "share_of_atoms": 0.204, "formation_energy_eV_per_atom": -0.561, "structure_is_by_analogy": true}], "energy_above_that_mixture_meV_per_atom": -11}, "structure": {"cell": {"a": 3.99, "c": 4.119}, "sites": [["Zr", "1a", 0, 0, 0], ["Zn", "2e", 0, 0.5, 0.5], ["Ga", "1c", 0.5, 0.5, 0]], "relaxed_in": "r²SCAN", "before_relaxation": {"source": "a calculated one, made by putting other elements into a structure from the Materials Project or the Crystallography Open Database and relaxing it with the learned potential PET-OMat", "space_group": "P4/mmm", "cell": {"a": 4.027, "c": 4.153}, "sites": [["Zr", "1a", 0, 0, 0], ["Zn", "2e", 0, 0.5, 0.5], ["Ga", "1c", 0.5, 0.5, 0]]}}, "notes_on_the_results": {"notes": ["The relaxed crystal is itself among the listed phases, one built by analogy with a form of HfZn₂Ga.", "No lower state came from starting with parallel or opposed spins."]}, "run_times": {"relaxation_and_ground_state": ["The learned potential PET-MAD, first guess at the structure, which DFT may not use (4 atoms): 16 s on 4 vCPUs (Intel Xeon).", "r²SCAN single point, 11 runs: from 3 s (4 atoms, 500 k-points, light settings) to 15 s (8 atoms, 250 k-points, spin-polarised, light settings) on 4 vCPUs, summing to 76 s.", "r²SCAN relaxation (4 atoms, 588 k-points, 4 steps): 5 s on 4 vCPUs (AMD EPYC).", "r²SCAN relaxation (4 atoms, 3,136 k-points, 4 steps): 6 s on 16 vCPUs (AMD EPYC).", "r²SCAN single point with band energies (4 atoms, 686 k-points, bands at 292 k-points): 7 s on 4 vCPUs (AMD EPYC).", "Together these used 8.5 vCPU-minutes."]}}